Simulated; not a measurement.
{"guest": "Ru", "face": "NiAl(100)", "about": "Ru in place of Ni, from the face inwards. That bears on whether it gathers at the face of a growing film of NiAl, or is buried in it. The face was cut from the crystal with a = 2.88 Å, with Al outermost.", "method": "Plane-wave PAW DFT in VASP 6.6.1, with its usual datasets at 450 eV. rev-vdW-DF2 made the structures, from the proposals of the learned potential PET-MAD. RPBE, BEEF-vdW and r²SCAN+rVV10 are single points on those, with all lengths scaled to each one's own lattice. The face is an ideal one, in a small cell with no other defect, and energies are electronic unless they say otherwise. The slab is Al40Ni32, 11.5 Å thick with its lowest 24 atoms held, in a cell of 0.66 nm² by 25 Å. Its k-mesh is 3×3 for structures and 4×4 shifted for energies, which are extrapolated from a Gaussian smearing of 0.2 eV, and have a dipole correction. The slab's runs have no spin, and each state was tested for a magnet from one start in rev-vdW-DF2. Against rev-vdW-DF2's, lengths are +1.3% in RPBE, +0.7% in BEEF-vdW, -0.7% in r²SCAN+rVV10. The guest is counted from solid Ru, and the atom that it replaces from ferromagnetic solid Ni, which needn't be in equilibrium with this compound.", "search": "One Ni atom was replaced in each of 2 of its planes. At each site, PET-MAD relaxed 32 starts up to 1.5 Å off the site, and DFT the lowest one or two that stayed within 2.4 Å of it and left the other atoms on theirs. Any structure in which whole planes of the film had slid was set aside, even if lower, since these values are for the unfaulted film. The guest may be lower between the atoms, on top of the face, or where a neighbour has filled the site, none of which is sought here, and nor is any barrier.", "known_errors": ["Our check against measurements, mostly quoted ones, had only lone atoms in pure metals, with no halogen and only two on a lattice site. It added the interstitials' zero-point energies. For the deepest H's energy against the enthalpy of solution in the bulk, in 14 cases (H), rev-vdW-DF2 was off by a mean 0.11 eV (24% of their mean size), and by 21% in the changes between them, which met our mark. The first figure is 42% in RPBE, 52% in BEEF-vdW and 23% in r²SCAN+rVV10. For the face's state against the deepest, beside the enthalpy of segregation, in 15 cases (C, S, Si and H), rev-vdW-DF2 was off by a mean 0.29 eV (23% of their mean size), and by 56% in the changes between them, which missed our mark. The first figure is 25% in RPBE, 25% in BEEF-vdW and 30% in r²SCAN+rVV10. Those on a lattice site were off by 0.70 eV (50%) and 0.75 eV (79%), against measurements that we had marked beforehand as weak.", "In random samples, the differences between a case's states and tops moved by a mean 0.01 eV (1% of their mean size) and at most 0.10 eV, in 174 cases, with two more k-points each way in rev-vdW-DF2. Lone atoms' formation energies then moved by a mean 0.01 eV (1% of their mean size) and at most 0.14 eV, in 171 cases. The Bader charges' grid wasn't tested.", "Our DFT code, a second code with its own datasets, differed on the energies between states and tops by a mean 0.02 eV (1% of their mean size) and at most 0.14 eV, in 122 cases, and in r²SCAN+rVV10 by a mean 0.02 eV (1% of their mean size) and at most 0.15 eV, in 122 cases. It didn't repeat the formation energies.", "On lattice sites, a larger slab moved those differences in rev-vdW-DF2 by a mean 0.11 eV (13% of their mean size) and at most 0.53 eV, in 18 cases, and the formation energies by a mean 0.09 eV (5% of their mean size) and at most 0.59 eV, in 20 cases.", "Between the atoms, a larger slab moved those differences in rev-vdW-DF2 by a mean 0.08 eV (4% of their mean size) and at most 0.37 eV, in 9 cases, and the formation energies by a mean 0.05 eV (4% of their mean size) and at most 0.20 eV, in 9 cases.", "With three times the starts, on the same potential, 1 of 119 states and 1 of 15 tops were new or over 0.05 eV lower."], "sites": [{"site_under_the_outermost_atoms_Å": 1.4, "the_guest_lies": "in the site", "formation_energy_eV": {"rev-vdW-DF2": -0.21, "RPBE": -0.29, "BEEF-vdW": -0.29, "r²SCAN+rVV10": -0.34, "range": "0.13 eV, 46% of their mean size", "signs": "agree"}, "energy_over_that_at_4.3_Å_eV": {"rev-vdW-DF2": -0.24, "RPBE": -0.26, "BEEF-vdW": -0.26, "r²SCAN+rVV10": -0.29, "range": "0.05 eV, 19% of their mean size", "signs": "agree"}, "in_rev-vdW-DF2": {"move_off_the_site_Å": 0.18, "height_over_the_clean_face's_outermost_atoms_Å": -1.18, "nearest_neighbours_Å": {"Al": [2.47, 2.47, 2.47, 2.47, 2.63, 2.63, 2.63, 2.63], "Ni": [2.87, 2.87, 2.87, 2.87]}, "bader_charge_e": -2.79, "largest_move_of_a_film_atom_Å": 0.12, "it_and_its_neighbours_Å": "Ru 0.00 0.00 -1.18; Al 2.15 0.00 0.04; Al 0.00 -2.15 0.04; Al 0.00 2.15 0.04; Al -2.15 0.00 0.04; Al 0.00 -2.03 -2.85; Al -2.03 0.00 -2.85; Al 2.03 0.00 -2.85; Al 0.00 2.03 -2.85; Ni -2.03 -2.03 -1.36; Ni 2.03 -2.03 -1.36; Ni -2.03 2.03 -1.36; Ni 2.03 2.03 -1.36"}}, {"site_under_the_outermost_atoms_Å": 4.3, "the_guest_lies": "in the site", "formation_energy_eV": {"rev-vdW-DF2": 0.03, "RPBE": -0.04, "BEEF-vdW": -0.03, "r²SCAN+rVV10": -0.06, "range": "0.09 eV, of values near zero", "signs": "too near zero to tell"}, "in_rev-vdW-DF2": {"move_off_the_site_Å": 0.03, "height_over_the_clean_face's_outermost_atoms_Å": -4.27, "nearest_neighbours_Å": {"Al": [2.52, 2.52, 2.52, 2.52, 2.53, 2.53, 2.53, 2.53], "Ni": [2.87, 2.87, 2.87, 2.87, 2.88, 2.91]}, "bader_charge_e": -2.72, "largest_move_of_a_film_atom_Å": 0.08, "it_and_its_neighbours_Å": "Ru 0.00 0.00 -4.27; Al -2.06 0.00 -5.73; Al 0.00 -2.06 -5.73; Al 0.00 2.06 -5.73; Al 2.06 0.00 -5.73; Al 0.00 -2.06 -2.80; Al -2.06 0.00 -2.80; Al 2.06 0.00 -2.80; Al 0.00 2.06 -2.80; Ni -2.03 2.03 -4.28; Ni -2.03 -2.03 -4.28; Ni 2.03 -2.03 -4.28; Ni 2.03 2.03 -4.28; Ni 0.00 0.00 -7.15; Ni 0.00 0.00 -1.36"}}], "doubts": ["Some of these results are doubtful; see the notes after them."], "notes_on_the_results": {"doubts": ["The clean slab may be a magnet, as its test with spin gave no usable energy."]}, "run_times": ["rev-vdW-DF2 single points on a crystal at several volumes in VASP, 3 runs (1 to 2 atoms): 356 to 381 s each on 16 vCPUs (AMD EPYC).", "RPBE single points on a crystal at several volumes in VASP, 3 runs (1 to 2 atoms): 28 to 45 s each on 16 vCPUs (AMD EPYC).", "BEEF-vdW single points on a crystal at several volumes in VASP, 3 runs (1 to 2 atoms): 380 to 385 s each on 16 vCPUs (AMD EPYC).", "r²SCAN+rVV10 single points on a crystal at several volumes in VASP, 3 runs (1 to 2 atoms): 86 to 132 s each on 16 vCPUs (AMD EPYC).", "a search with the learned potential PET-MAD, 3 runs (72 atoms): 48 to 59 s each on 16 vCPUs (AMD EPYC, Intel Xeon).", "rev-vdW-DF2 relaxation of a slab in VASP, with the learned potential PET-MAD choosing the steps, 4 runs (72 atoms): 341 to 931 s each on 16 vCPUs (AMD EPYC, Intel Xeon).", "rev-vdW-DF2 single point on a slab in VASP, with Bader's charges by critic2, 3 runs (72 atoms): 420 to 515 s each on 16 vCPUs (AMD EPYC, Intel Xeon).", "RPBE, BEEF-vdW and r²SCAN+rVV10 single points on a slab in VASP, 3 runs (72 atoms): 2,043 to 2,485 s each on 16 vCPUs (AMD EPYC, Intel Xeon).", "rev-vdW-DF2 test for spin in VASP, 3 runs (72 atoms): 5,121 to 6,491 s each on 16 vCPUs (AMD EPYC, Intel Xeon)."]}